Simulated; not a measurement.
{"formula": "UO2Cl2", "space_group": "Pnma", "property": "point defect", "of": {"defect": "O vacancy", "site": ["O", "4c", 0.2999, 0.25, 0.9449]}, "method": {"name": "HSE06 supercell at one k-point, with the atoms held where r²SCAN left them after a search in PBEsol, and corrected for its size", "program": "VASP 6.6.1, with our DFT code for the band gap and the permittivities, and pydefect 0.10.1 for the correction", "known_error": "Seven anion vacancies' levels were 0.5 eV from measured ones on average."}, "notes": ["Each charge's spin was chosen at a k-point that splits degenerate levels, and in PBEsol unless another came close there, so a higher one may be the true one.", "The remaining notes are on the crystal's structure and ground state.", "Where empty 5f levels set the gap, that in r²SCAN can be far narrower than a hybrid functional's, and we haven't tested it against measurement.", "With spin–orbit coupling a gap in r²SCAN is usually too narrow, so it needn't be nearer the real one than the gap without."], "caution": "Some of these results are doubtful; see the notes after them.", "structure": {"cell": {"a": 5.792, "b": 8.471, "c": 8.79}, "sites": [["U", "4c", 0.0665, 0.25, 0.0699], ["O", "4c", 0.2999, 0.25, 0.9449], ["O", "4c", 0.3334, 0.25, 0.2908], ["Cl", "8d", 0.1824, 0.558, 0.1256]], "relaxed_in": "r²SCAN", "starting_structure": "a measured one from the Crystallography Open Database"}, "values": {"host_band_gap_eV": 3.43, "stable_charges": [1, 0], "further_charges_may_be_stable": true, "transition_levels": [{"charges": "+1/0", "above_valence_band_eV": 1.62, "below_conduction_band_eV": 1.81}]}, "ground_state": {"method": "r²SCAN", "program": "our DFT code", "energy_above_hull_meV_per_atom": 0, "magnetic_order": "none"}, "notes_on_the_results": {"notes": ["Charges from +2 to 0 were calculated, in a supercell of 60 atoms whose images lie 10.3 Å apart. There, at one mean-value k-point, away from Γ, VASP relaxed eight defect structures with PBEsol, and then, with r²SCAN, the best at each charge that the defect held. A relaxation stops, often at its first step in the second functional, once it is predicted to gain under 4 meV more in the first or 8 meV in the second, and that gain is counted. One that runs out of steps may have up to 50 meV left. The size correction (after Kumagai and Oba) uses a static permittivity of 5.3 to 14.3 by axis. Of two sites it is on the one that is lowest at a charge of +2, by 0.85 eV in PBEsol. Its other charges were started only there, and on another site its levels may differ.", "VASP then ran HSE06 on three of the defect's structures and on the perfect cell, with the atoms held. Those are the states that were stable in r²SCAN or might become so, and the hybrid hasn't tested any other charge. The valence-band top is the perfect cell's highest level, moved by r²SCAN's step from its k-point to the true top, and the gap of 3.4 eV is HSE06's by our DFT code. These values leave out spin–orbit coupling, which narrows the ground state's gap by 0.34 eV.", "As the Fermi level rises through the gap, the defect's charge goes from +1 to 0. (+1/0) lies 1.62 eV above the valence-band top and 1.81 eV below the conduction-band bottom. No negative state was found to be stable in the gap.", "Counting from the valence-band top, the study from r²SCAN's energies, in the same gap, has (+2/+1) at 0.48 eV; (+1/0) at 1.77 eV.", "At a charge of +1, with one unpaired electron and 92% of the atoms' spin on one U, its nearest U (at first 1.74 Å away) moves about 0.05 Å outwards. At a charge of 0, with two unpaired electrons and 96% of the atoms' spin on one U, its nearest U (at first 1.74 Å away) moves about 0.1 Å outwards.", "At a charge of 0, HSE06 leaves a force of 1.6 eV/Å, net of any in the perfect cell, on an atom, so that state might gain up to some tenths of an eV by relaxing.", "Much of the conduction-band bottom lies on U, whose 5f levels r²SCAN misplaces, so the defect's levels are less sure than usual. No run was made at a negative charge, since the search stops where PBEsol shows no level of the defect's own for more electrons, so such a state isn't ruled out.", "The study in r²SCAN has these doubts, which the hybrid hasn't tested. With the Fermi level at the valence-band top, Cl on O's site and a distant vacancy of Cl together cost 1.1 eV less, so there this vacancy may turn into such a pair.", "HSE06 often makes so wide a gap too narrow, by a few tenths of an eV or, in the widest, by over 2 eV, so levels may lie further from one edge or both than is given, and one just inside the true gap may be missed."]}, "run_times": {"this_property": ["Our DFT code, r²SCAN single point (20 atoms, 24 k-points): 41 s on 4 vCPUs (AMD EPYC).", "Our DFT code, HSE06 single point with band energies (20 atoms, 36 k-points, bands at 3 k-points): 5.5 min on 16 vCPUs (Intel Xeon).", "Our DFT code, r²SCAN single point with band energies (20 atoms, 54 k-points, bands at 4 k-points): 10 s on 4 vCPUs (AMD EPYC).", "Our DFT code, r²SCAN DFPT Γ-point phonons, permittivity and Born charges with their ground state (20 atoms, 54 k-points, 96-point k-mesh for the field's response in a reduced basis): 18 min on 16 vCPUs (Intel Xeon).", "pydefect, finite-size charge corrections, 9 runs: 2 to 3 s each on 4 vCPUs, summing to 19 s.", "Its runs, timed or not, include those on the perfect crystal, and the semilocal search for the defect's structures."]}}